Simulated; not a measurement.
{"formula": "CaY3Rh4", "space_group": "P4/mmm", "property": "optical response and colour of a metal", "method": {"name": "r²SCAN", "program": "dft", "known_error": "In our tests on 21 metals, its reflectance near 633 nm missed the measured one by 4 percentage points in the median, but by 19 to 28 in copper, TiN and AuAl₂, and in an earlier test by 38 in VN."}, "notes": ["The spectrum is that of independent particles, without local fields or spin–orbit coupling. The free electrons' damping isn't calculated, but taken as 0.1 eV. The transitions between bands are smeared by 0.1 eV, and their lifetimes, which would smooth peaks and dips, are left out.", "A reflectance is a flat surface's at normal incidence, and the colour is that of its mirror reflection in daylight. They and ε are means over polarisations. The film is free-standing and has that mean ε, and the sunlight is AM1.5G. The sphere is far smaller than the wavelength, and a value for a range is a mean over photon energy. The dip is the lowest clear local minimum from 390 to 750 nm, and its place is only rough.", "The lowest plasmon is taken as the first energy at which ε₁ rises through zero with an ε₂ under 2, or under 5 if that zero is sharp. The strongest peak of energy loss can lie far higher. Over 8 eV ε₁ often grazes zero, so the plasmon can be many eV wide, and another zero could have counted. Its energy hasn't been tested against measurement."], "values": {"unscreened_plasma_energy_of_free_electrons_eV": 5.45, "polarisation_of_plasmon_and_onset": "none, as they are those of the mean ε", "lowest_plasmon_eV": 10.52, "interband_onset_eV": null, "reflectance_percent": {"450 nm": 32, "550 nm": 45, "633 nm": 57, "650 nm": 59}, "permittivity_at_633_nm": {"ε1": -5.5, "ε2": 9.1}, "dip_in_reflectance": {"wavelength_nm": 450, "reflectance_percent": 32}, "interband_ε2": {"0.5 eV": 44, "0.75 eV": 38, "1 eV": 33, "1.25 eV": 19, "1.5 eV": 13, "2 eV": 8.5, "3 eV": 8.3, "5 eV": 9.2}, "plasmonic_quality_−ε1/ε2_at_633_nm": 0.61, "colour_CIELAB": {"L*": 74, "a*": 4, "b*": 16, "C*": 16}, "sunlight_absorbed_by_an_opaque_piece_percent": 39, "daylight_through_a_10_nm_film_percent": 45, "width_of_hyperbolic_range_eV": 0.0, "absorption_of_a_small_sphere_in_water_um2_per_um3": {"400 to 700 nm": 26, "700 to 1350 nm": 5.9}, "mean_interband_ε2_from_800_to_2500_nm": 29}, "structure": {"cell": {"a": 4.816, "c": 6.825}, "sites": [["Ca", "1a", 0, 0, 0], ["Y", "1b", 0, 0, 0.5], ["Y", "1c", 0.5, 0.5, 0], ["Y", "1d", 0.5, 0.5, 0.5], ["Rh", "4i", 0, 0.5, 0.2567]], "relaxed_in": "r²SCAN", "starting_structure": "a calculated one from the Alexandria database"}, "ground_state": {"method": "r²SCAN", "program": "dft", "energy_above_hull_meV_per_atom": 5, "magnetic_order": "none"}, "notes_on_the_results": {"notes": ["The free electrons' plasma energy is 5.45 eV (5.5 across c and 5.4 along c). The mean ε₁ first rises through zero at 2.57 eV, but with an ε₂ of 7.0 that is too damped to count as a plasmon. The lowest zero that is sharp, or has little loss, is the plasmon at 10.52 eV.", "Up to 8 eV, the mean ε₂ of the transitions between bands has a local peak of 11 at 4.7 eV. It is already over 1 at 0.3 eV, the lowest energy that is looked at, so no onset is given. A clear window, in which it stays under 1 just above the plasmon, is looked for only where the plasmon lies under 5 eV.", "Between 0.5 and 5 eV, a small sphere of it in water absorbs with its most prominent peak at 2.52 eV, where its cross-section for each volume is 32 μm² per μm³ and ε is −0.60 + 7.3i. By 5 eV that cross-section has risen further, to 55. The sphere's plasmon needs ε₁ near −3.5 and a small ε₂."]}, "run_times": {"this_property": ["r²SCAN single point with independent-particle optics (8 atoms, 392 k-points, 86 empty bands, k·p interpolation between the k-points): 52 min on 4 vCPUs (AMD EPYC)."]}}